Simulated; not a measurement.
{"formula": "NbF5", "space_group": "C2/m", "property": "relaxed structure and ground state", "method": {"name": "HSEsol", "program": "dft", "in_general": "The crystal is relaxed with density functional theory in a plane-wave PAW code, using HSEsol, a hybrid of PBEsol with a quarter of exact exchange at short range, with spin. DFT starts from a learned potential's guess (PET-MAD or PET-OMat) where that lies near the starting structure, and from the starting structure too where the guess goes far. A few collinear magnetic orders are tried wherever a moment survives, and the relaxation keeps the starting symmetry unless such an order lowers it. All this is at 0 K, for perfectly ordered crystals, without zero-point energy, spin–orbit coupling, a Hubbard U or long-range dispersion forces. Here r²SCAN relaxes each crystal first and searches its magnetic orders. HSEsol then relaxes it again on a coarser k-mesh, and its energy is corrected to the usual mesh by the change that r²SCAN shows between the two. In HSE06, where we tested it, that leaves an error of about 2 meV per atom in an insulator, and up to 20 in a metal. Where both functionals give a crystal no moments and a gap of over 0.15 eV, and r²SCAN shows that the coarser mesh displaces its structure, that is corrected in the same way.", "caveats": ["HSEsol keeps HSE06's screening length, which HSE06's authors chose partly by its agreement with 13 solids' measured band gaps, and this crystal may have been among them."]}, "caution": "Some of these results are doubtful; see the notes after them.", "structure": {"cell": {"a": 10.151, "b": 14.918, "c": 5.527, "beta": 94.03}, "sites": [["Nb", "4g", 0, 0.1954, 0], ["Nb", "4i", 0.2493, 0, 0.7713], ["F", "4i", 0.1357, 0, 0.4994], ["F", "4i", 0.3067, 0, 0.0954], ["F", "8j", 0.0933, 0.1743, 0.2916], ["F", "8j", 0.1148, 0.2758, 0.8854], ["F", "8j", 0.117, 0.093, 0.8869], ["F", "8j", 0.1456, 0.4086, 0.3154]], "relaxed_in": "HSEsol", "starting_structure": "a calculated one from the Materials Project", "before_relaxation": {"space_group": "C2/m", "cell": {"a": 9.51, "b": 14.378, "c": 4.941, "beta": 98.57}, "sites": [["Nb", "4g", 0, 0.2051, 0], ["Nb", "4i", 0.2626, 0, 0.7419], ["F", "4i", 0.1276, 0, 0.4227], ["F", "4i", 0.3468, 0, 0.1153], ["F", "8j", 0.1129, 0.1861, 0.3434], ["F", "8j", 0.122, 0.2904, 0.873], ["F", "8j", 0.1235, 0.0963, 0.8799], ["F", "8j", 0.1273, 0.4021, 0.3538]]}}, "values": {"volume_Å3_per_atom": 17.39, "density_g_per_cm3": 2.99, "formation_energy_eV_per_atom": -3.242, "band_gap_eV": 7.23, "least_direct_gap_eV": 7.24, "magnetic_order": "none"}, "notes_on_the_results": {"notes": ["Relaxed NbF₅: space group C2/m, 24 atoms in the primitive cell, 17.39 Å³ per atom, 2.99 g/cm³", "Neighbours: Nb1 has 6 F (2 at 1.82, 2 at 1.84 and 2 at 2.06 Å) [NbF₆ octahedron, uneven bonds, angles 82 to 97°]. Nb2 has 6 F at 1.82 to 2.06 Å [NbF₆ octahedron, uneven bonds, angles 82 to 98°]. F1, F2, F3, F4 and F6 have 1 Nb at 1.82 to 1.84 Å. F5 has 2 Nb at 2.06 Å (174° apart).", "The strongest bonds, judged by their lengths, form separate Nb₄F₂₀ groups, and the shortest contact between those is F–F at 2.76 Å.", "Formation energy: −3.242 eV per atom, from bcc Nb (space group Im-3m) and F₂ molecules.", "Magnetism: no moments.", "r²SCAN had relaxed the crystal to 14.37 Å³ per atom.", "Band gap (HSEsol): 7.23 eV, indirect, from the zone-boundary point k = (0, 1, 0.5) to the zone-boundary point k = (0, 1, 0). The least direct gap is 7.24 eV, at a point near k = (0.65, 0, −0.48). On this structure r²SCAN's gap is 5.77 eV, and its least direct gap is 5.78 eV. Here k is in the reciprocal axes of the conventional cell."], "on_the_method": {"caveats": ["Its layers, chains or molecules are all but unbound in this functional, so its volume probably depends on where the relaxation stopped."]}}, "run_times": {"this_calculation": ["r²SCAN single point, 2 runs (24 atoms): 10 s (36 k-points, spin-polarised) and 10 s (96 k-points) on 16 vCPUs (AMD EPYC).", "r²SCAN single point (24 atoms, 12 k-points): 7 s on 4 vCPUs (AMD EPYC).", "r²SCAN relaxation, 2 runs (24 atoms): 13 s (120 k-points, 2 steps) and 14 s (36 k-points, 7 steps) on 16 vCPUs (AMD EPYC).", "HSEsol relaxation, 2 runs (24 atoms, 12 k-points): 96 s (2 steps) and 36 min (32 steps) on 16 vCPUs (AMD EPYC).", "r²SCAN single point with band energies, 2 runs (24 atoms, 24 k-points): 9 s (bands at 35 k-points) and 11 s (bands at 44 k-points) on 16 vCPUs (AMD EPYC).", "HSEsol single point with band energies (24 atoms, 12 k-points, bands at 3 k-points): 51 s on 16 vCPUs (AMD EPYC).", "Together these used 10 vCPU-hours."]}}